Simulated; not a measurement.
{"formula": "ICl", "space_group": "P2_1/c", "property": "relaxed structure and ground state", "method": {"name": "optB86b-vdW", "program": "VASP 6.6.1", "in_general": "The crystal is relaxed with density functional theory in VASP, a plane-wave PAW code, using optB86b-vdW, a nonlocal van der Waals functional, with spin. DFT starts from a learned potential's guess (PET-MAD or PET-OMat) where that lies near the starting structure, and from the starting structure too where the guess goes far. A few collinear magnetic orders are tried wherever a moment survives, and the relaxation keeps the starting symmetry unless such an order lowers it. All this is at 0 K, for perfectly ordered crystals, without zero-point energy, spin–orbit coupling or a Hubbard U. VASP gives the energies, forces and stresses, and our own optimiser moves the atoms and the cell, with the stress corrected for the finite cutoff."}, "values": {"volume_Å3_per_atom": 33.25, "density_g_per_cm3": 4.05, "formation_energy_eV_per_atom": -0.269, "band_gap_eV": 1.56, "least_direct_gap_eV": 1.65, "magnetic_order": "none"}, "structure": {"cell": {"a": 11.769, "b": 4.291, "c": 11.812, "beta": 116.87}, "sites": [["I", "4e", 0.1873, 0.1228, 0.1116], ["I", "4e", 0.2954, 0.6307, 0.8676], ["Cl", "4e", 0.0914, 0.1434, 0.3842], ["Cl", "4e", 0.4737, 0.6373, 0.348]], "relaxed_in": "optB86b-vdW", "starting_structure": "a measured one from the Crystallography Open Database", "before_relaxation": {"space_group": "P2_1/c", "cell": {"a": 12.357, "b": 4.38, "c": 11.9, "beta": 117.45}, "sites": [["I", "4e", 0.179, 0.134, 0.091], ["I", "4e", 0.297, 0.632, 0.861], ["Cl", "4e", 0.084, 0.152, 0.378], ["Cl", "4e", 0.462, 0.642, 0.342]]}}, "measured": ["Measured at an unlisted temperature: a = 12.357 Å, b = 4.380 Å, c = 11.900 Å and β = 117.45° (Wyckoff, Crystal Structures, volume 1, 1963; COD 9008992). The relaxed volume is 6.9% smaller. In the measured cell, the relaxed fractional coordinates put every atom within 0.23 Å of its measured place. One I atom's nearest Cl in the measured crystal lies at 2.44 Å, and in the relaxed one those two lie 2.60 Å apart. Either the calculation or the measurement may be at fault, since published coordinates are often much less sure than the cell."], "notes_on_the_results": {"notes": ["Relaxed ICl: space group P2_1/c, 16 atoms in the primitive cell, 33.25 Å³ per atom, 4.05 g/cm³", "Neighbours: I1 has 1 Cl at 2.60 Å and 1 I at 2.91 Å (Cl–I–I 179°). I2 has 2 Cl at 2.43 and 2.76 Å and 1 I at 2.91 Å. Cl1 has 2 I at 2.60 and 2.76 Å (105° apart). Cl2 has 1 I at 2.43 Å.", "The strongest bonds, judged by their lengths, form chains, and the shortest contact between those is Cl–Cl at 3.41 Å.", "DFT ends in this structure both from the starting structure and from a learned potential's guess.", "Formation energy: −0.269 eV per atom, from solid I₂ (space group Cmce) and Cl₂ molecules.", "Magnetism: no moments survive from a start with parallel spins.", "Band gap (optB86b-vdW): 1.56 eV, indirect, from a point near k = (0.04, 0, 0.27) to a point near k = (0.43, 0, −0.53). At their nearest, the two edges' k-points lie 0.25 Å⁻¹ apart. The least direct gap is 1.65 eV, at a point near k = (0.32, 0, −0.56). Here k is in the reciprocal axes of the conventional cell."]}, "run_times": {"this_calculation": ["VASP, optB86b-vdW single point, 2 runs (16 atoms, spin-polarised, light settings): 65 s (15 k-points) and 79 s (12 k-points) on 32 vCPUs (AMD EPYC).", "The learned potential PET-OMat, finite-difference Hessian to precondition DFT's relaxation, 4 runs (16 atoms): 9 to 12 s each on 4 vCPUs (AMD EPYC), summing to 43 s.", "VASP, optB86b-vdW relaxation, 4 runs (16 atoms): from 2.8 min (15 k-points, 3 steps) to 5.9 min (12 k-points, 8 steps) on 32 vCPUs, summing to 16 min.", "VASP, optB86b-vdW single point with band energies (16 atoms, 24 k-points, bands at 132 k-points): 4.2 min on 32 vCPUs (AMD EPYC).", "Together these used 12 vCPU-hours."]}}